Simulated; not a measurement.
{"formula": "SrCaIr4", "space_group": "F-43m", "property": "relaxed structure and formation energy", "method": {"name": "r²SCAN", "program": "dft", "known_error": "On alloys and other crystals with few anions or none in our tests, it missed measured formation enthalpies by 0.05 eV per atom and volumes by 1.5% on average. Its competing phases and elements may have used any of our builds. Put on one zero, their energies agreed within 0.13 meV per atom in nine of ten, but about one magnetic run in fifty ended in another state."}, "notes": ["A learned potential took the relaxation's first steps, and DFT finished it. No distortion of lower symmetry was looked for, except any that an order of spins or orbitals brings, so the crystal may be unstable against one.", "The values with spin–orbit coupling rest on a further run, with no atom moved and the spins started along c. All the others leave it out.", "The hull is built from a list of measured and predicted phases of these elements, in the same method. Most of those were relaxed by a learned potential and then loosely by DFT, which in a few left the potential's cell as it was.", "In our tests the cohesive energies of 22 transition metals missed by 0.4 eV per atom on average, and a compound carries its elements' errors in proportion.", "The states at the Fermi level are averaged over about 0.1 eV.", "The formation energy is relative to fcc Sr (ferromagnetic in r²SCAN, unlike the real metal; the moments lower that metal by about 8 meV per Sr atom), fcc Ca and fcc Ir.", "Our list of phases has no other structure of this formula, so none was compared."], "caution": "Some of these results are doubtful; see the notes after them.", "structure": {"cell": {"a": 7.618}, "sites": [["Sr", "4a", 0, 0, 0], ["Ca", "4c", 0.25, 0.25, 0.25], ["Ir", "16e", 0.6248, 0.6248, 0.6248]], "relaxed_in": "r²SCAN", "before_relaxation": {"source": "a calculated one from the Alexandria database", "space_group": "F-43m", "cell": {"a": 7.672}, "sites": [["Sr", "4a", 0, 0, 0], ["Ca", "4c", 0.25, 0.25, 0.25], ["Ir", "16e", 0.6248, 0.6248, 0.6248]]}}, "values": {"formation_energy_eV_per_atom": -0.413, "energy_above_hull_meV_per_atom": 48, "cohesive_energy_eV_per_atom": 5.81, "band_gap_eV": 0.0, "states_at_fermi_level_per_eV_per_atom": 0.61, "unenhanced_sommerfeld_coefficient_mJ_per_K2_per_mol_of_atoms": 1.45, "density_g_per_cm3": 13.47, "volume_Å3_per_atom": 18.42, "magnetic_order": "ferromagnetic", "kind_of_order_is_decided_in_this_method": true, "net_moment_μB_per_formula_unit": 0.94, "formation_energy_with_spin_orbit_eV_per_atom": -0.421, "band_gap_with_spin_orbit_eV": 0.0, "states_at_fermi_level_with_spin_orbit_per_eV_per_atom": 0.91, "dimensions_of_bonding": 3, "is_polar": false, "nearest_neighbours_Å": {"Ir–Ir": 2.69, "Ca–Ir": 3.16, "Sr–Ir": 3.16}, "neighbours": {"Sr": "12 Ir at 3.16 Å and 4 Ca at 3.30 Å", "Ca": "12 Ir at 3.16 Å and 4 Sr at 3.30 Å", "Ir": "6 Ir (3 at 2.69 and 3 at 2.70 Å), 3 Ca at 3.16 Å and 3 Sr at 3.16 Å [icosahedron]"}, "lowest_mixture_of_other_formulas": [{"formula": "CaIr2", "space_group": "P6_3/mmc", "share_of_atoms": 0.5, "formation_energy_eV_per_atom": -0.545, "structure_is_by_analogy": true}, {"formula": "SrIr2", "space_group": "P4_132", "share_of_atoms": 0.5, "formation_energy_eV_per_atom": -0.379, "structure_is_from": "our own calculations"}], "energy_above_that_mixture_meV_per_atom": 48}, "notes_on_the_results": {"notes": ["The relaxed crystal is itself among the listed phases, one from Alexandria.", "DFT often gives a metal weak moments that the real one lacks, so this one's may not be real.", "Spin–orbit coupling's change in the states at the Fermi level is so large that it may come from a sharp peak in the density of states, and is then unreliable.", "Spin–orbit coupling takes its largest spin moment from 0.24 to 0.13 μB."]}, "run_times": {"relaxation_and_ground_state": ["The learned potential PET-MAD, first guess at the structure, which DFT may not use (6 atoms): 15 s on 4 vCPUs (AMD EPYC).", "r²SCAN single point, 11 runs: from 7 s (6 atoms, 5×5×5 k-mesh, spin-polarised) to 28 s (12 atoms, 216 k-points, spin-polarised, light settings) on 4 vCPUs (AMD EPYC), summing to 2.9 min.", "r²SCAN single point, 2 runs (12 atoms, spin-polarised, light settings): 11 s (216 k-points) and 11 s (256 k-points) on 16 vCPUs (AMD EPYC).", "r²SCAN relaxation (6 atoms, 7×7×7 k-mesh, spin-polarised, 4 steps): 16 s on 4 vCPUs (AMD EPYC).", "r²SCAN single point with band energies (6 atoms, 9×9×9 k-mesh, bands at 72 k-points, spin-polarised): 27 s on 4 vCPUs (AMD EPYC).", "r²SCAN single point with density of states (6 atoms, 6×6×6 k-mesh, 12×12×12 k-mesh for the density of states, spin-polarised): 17 s on 4 vCPUs (AMD EPYC).", "r²SCAN+SOC single point with density of states (6 atoms, 6×6×6 k-mesh, 12×12×12 k-mesh for the density of states): 30 s on 16 vCPUs (AMD EPYC).", "Together these used 30 vCPU-minutes."]}}